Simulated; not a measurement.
{"formula": "KVCl2F2", "space_group": "Cmmm", "property": "refractive index and optical absorption", "method": {"name": "r²SCAN+U by independent particles, moved to HSE06's gap, without excitons, local fields, phonons or spin–orbit coupling", "program": "dft", "known_error": "We have no test on magnets, and in our tests on 54 other crystals with direct gaps over 1.2 eV, it missed the refractive index measured below the gap by 3% on average."}, "notes": ["The onsets share the error of HSE06's gap. In our tests on 44 magnetic insulators of 3d metals, HSE06 missed the measured gap, mostly an edge of absorption, by 0.7 eV on average, and was usually too wide.", "The remaining notes are on the crystal's structure and ground state.", "In our tests on five chlorides and bromides, the gap in r²SCAN with a U was up to 1.5 eV too narrow. We have tested no fluoride, whose gap may be several eV too narrow.", "r²SCAN+U can choose the wrong magnetic order, or give one to a crystal that really has none.", "With a U, an order of the d orbitals can distort a crystal far more than it really does."], "caution": "Some of these results are doubtful; see the notes after them.", "values": {"refractive_index_at_long_wavelengths": 1.66, "electronic_permittivity": 2.75, "refractive_index_at_589_nm": 1.69, "refractive_index_at_589_nm_by_polarisation": {"along a": 1.68, "along b": 1.61, "along c": 1.78}, "birefringence_at_long_wavelengths": 0.153, "birefringence_at_589_nm": 0.171, "abbe_number": 22, "onset_of_direct_absorption_at_1_per_μm_eV": 3.2, "onset_above_band_gap_eV": 0.04, "onset_of_direct_absorption_at_10_per_μm_eV": 3.32, "direct_absorption_at_589_nm_per_μm": 0, "efficiency_of_an_ideal_solar_cell_0.5_μm_thick_by_direct_absorption_percent": 2.1}, "structure": {"cell": {"a": 7.726, "b": 7.754, "c": 8.159}, "sites": [["K", "2a", 0, 0, 0], ["K", "2b", 0.5, 0, 0], ["V", "4f", 0.25, 0.25, 0.5], ["Cl", "8m", 0.25, 0.25, 0.2068], ["F", "4h", 0.2267, 0, 0.5], ["F", "4j", 0, 0.273, 0.5]], "relaxed_in": "r²SCAN+U (U = 1 eV on V)", "starting_structure": "a calculated one, made by putting other elements into a structure from the Materials Project or the Crystallography Open Database and relaxing it with the learned potential PET-OMat"}, "ground_state": {"method": "r²SCAN+U", "program": "dft", "energy_above_hull_meV_per_atom": 13, "magnetic_order": "antiferromagnetic"}, "notes_on_the_results": {"notes": ["Every transition is moved up by 1.60 eV, which makes the least direct gap 3.17 eV, as in HSE06. That is also its band gap, to within 0.02 eV.", "The transition across r²SCAN+U's least direct gap is forbidden or nearly so: its Kane energy 2|p|²/m is under 0.01 eV. No transition at that point up to 3.0 eV higher has a mean Kane energy of 1 eV.", "Some polarisation reaches 1 per μm at 3.18 eV, and each has done so by 4.32 eV. But they don't all reach it at once until 4.57 eV. By axis, it is first reached at 3.18 eV along a, 3.34 eV along b and 4.32 eV along c.", "Up to 10 eV, the mean ε₂, smoothed by 0.1 eV, has peaks of 0.89 at 3.4 eV, 0.44 at 4.7 eV and 2.7 at 7.2 eV.", "Sunlight (AM1.5G) offers 1.2 mA/cm² above the band gap of 3.16 eV, of which a film 500 nm thick on a mirror, with no reflection at its front, absorbs 0.8. With only the radiative loss of a perfect absorber with that gap, a film's efficiency would be 2.1%. That is as uncertain as the absorption near the edge.", "The shift exceeds the gap that it corrects, so the strength of the absorption near the edge is uncertain. Where that absorption is strong, the index is uncertain too, even at long wavelengths. In a magnet one shift for all transitions is crude, and those within an ion's own shell, which colour many such crystals, are missing.", "The remaining notes are on the crystal's structure and ground state.", "The crystal's structure is within 0.1 Å of space group P4/mbm.", "The crystal's relaxation began in space group P4/mbm with 12 atoms in the primitive cell, and didn't keep that symmetry."]}, "run_times": {"this_property": ["HSE06 single point with band energies (24 atoms, 3×3×3 k-mesh, bands at 8 k-points, spin-polarised): 2.1 min on 32 vCPUs (AMD EPYC).", "r²SCAN+U single point with independent-particle optics (24 atoms, 75 k-points, 214 bands, k·p interpolation between the k-points, spin-polarised): 84 s on 16 vCPUs (AMD EPYC).", "r²SCAN+U single point with independent-particle optics (24 atoms, 75 k-points, 1 k-point for the optics, 59 empty bands, spin-polarised): 3.6 min on 16 vCPUs (AMD EPYC).", "Together these used 2.4 vCPU-hours."]}}